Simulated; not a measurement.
{"formula": "CaVP4O12", "space_group": "C2/c", "property": "effective masses", "method": {"name": "r²SCAN+U without spin–orbit coupling or phonons, as the bare bands' conductivity masses, averaged over each edge's carriers at 300 K", "program": "The DFT code and BoltzTraP2 26.3.1"}, "notes": ["A carrier's mass is the harmonic mean over directions.", "The distance to the next band is the least at one k-point, among the states within 0.1 eV of the edge.", "A density-of-states mass is that of one band with both spins which would hold as many carriers.", "The moments are held in their order, which a real crystal may have lost at 300 K. Another order, even of nearly the same energy, can halve or double a heavy mass.", "Values are capped at 50 mₑ. A heavier mass is only rough, and the interpolation's noise can make it far too light.", "These masses can depend strongly on the U, and with the same U two codes differed by a quarter in one of our tests. Real carriers in such a crystal may hop as small polarons, which are left out.", "Coordinates of k are in the reciprocal axes of the conventional cell.", "The remaining notes are on the crystal's structure and ground state.", "In our tests on oxides, the gap in r²SCAN with a U missed measured ones by 0.5 eV on average, and was about as often too wide as too narrow.", "r²SCAN+U can choose the wrong magnetic order, or give one to a crystal that really has none."], "caution": "Some of these results are doubtful; see the notes after them.", "structure": {"cell": {"a": 12.286, "b": 8.726, "c": 10.083, "beta": 118.83}, "sites": [["Ca", "4e", 0, 0.5491, 0.25], ["V", "4c", 0.25, 0.25, 0], ["P", "8f", 0.0045, 0.2214, 0.4721], ["P", "8f", 0.1908, 0.0034, 0.6947], ["O", "8f", 0.0379, 0.3607, 0.4178], ["O", "8f", 0.0534, 0.2394, 0.9265], ["O", "8f", 0.0841, 0.1164, 0.1703], ["O", "8f", 0.1256, 0.1168, 0.5534], ["O", "8f", 0.2119, 0.4198, 0.8276], ["O", "8f", 0.2311, 0.0834, 0.8393]], "relaxed_in": "r²SCAN+U (U = 1 eV on V)", "starting_structure": "a calculated one from the Materials Project"}, "values": {"electron_mass_mₑ": 0.54, "electron_masses_by_direction_mₑ": {"at 18° from the normal to the bc plane": 0.51, "along b": 0.53, "at 18° from c": 0.59}, "electron_density_of_states_mass_mₑ": 0.34, "effective_density_of_conduction_states_at_300_K_per_cm3": 4.9e+18, "conduction_bottom_at": "Γ", "distance_to_the_next_conduction_band_of_its_spin_eV": 0.47, "distance_to_the_conduction_bottom_of_the_other_spin_eV": 0.11, "hole_mass_mₑ": 9.6, "hole_masses_by_direction_mₑ": {"along c": 5.6, "along b": 7.8, "normal to the bc plane": "over 50"}, "hole_density_of_states_mass_mₑ": 7.0, "effective_density_of_valence_states_at_300_K_per_cm3": 4.6e+20, "valence_top_at": "zone-boundary point k = (1, 0, 0)", "distance_to_the_next_valence_band_of_its_spin_eV": 0.0, "distance_to_the_valence_top_of_the_other_spin_eV": "over 3"}, "ground_state": {"method": "r²SCAN+U", "program": "dft", "energy_above_hull_meV_per_atom": 10, "magnetic_order": "ferromagnetic", "kind_of_order_is_decided_in_this_method": false}, "notes_on_the_results": {"notes": ["The valence band comes within 0.02 eV of its top at Γ too.", "Holes, whose edge lies at the zone-boundary point k = (1, 0, 0): 5.56 mₑ along c, 7.81 along b and 330 normal to the bc plane, with a harmonic mean of 9.65. Their band comes within 0.02 eV of that edge at Γ, where the gap counts as direct. Their density-of-states mass, that of one band with both spins which would hold as many carriers as all their valleys do, is 6.98 mₑ. At the edge's own wavevector, the next band of its spin lies 0.10 eV lower. Among the states within 0.1 eV of the edge, that vertical distance falls to zero. The other spin's edge lies about 3.57 eV lower.", "The remaining notes are on the crystal's structure and ground state.", "The magnetic order is undecided, since the lowest states are too close to rank with confidence.", "The gap depends on the order: in r²SCAN+U and on the same k-points, another state, with opposed spins and no net moment, has a gap that is 0.15 eV wider."], "on_the_method": {"known_error": "We have no test on magnets or on bands as narrow as its holes', whose masses depend strongly on the functional and the U, and whose real carriers often hop as small polarons."}}, "run_times": {"this_property": ["r²SCAN+U single point with band energies, 5 runs (36 atoms, 84 k-points, spin-polarised): from 63 s (bands at 37 k-points) to 3.1 min (bands at 320 k-points) on 16 vCPUs (AMD EPYC), summing to 11 min.", "BoltzTraP2, band interpolation and Boltzmann transport (36 atoms, 8 bands, 382 irreducible k-points): 4 s on 4 vCPUs (Intel Xeon).", "Together these used 2.8 vCPU-hours."]}}